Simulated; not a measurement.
{"formula": "KPu4Cl12", "space_group": "Im-3", "property": "orbital make-up of the electronic states", "method": {"name": "r²SCAN+U (U = 1 eV on Pu), with Löwdin's projections of the states", "program": "dft", "known_error": "We haven't tested it with a U on an f shell, and without a U another choice of orbitals often changes a share by 10 to 60% of itself, and typically moves a centre by 0.1 eV, or by 0.3 for an early metal's d and 0.7 for a metal's p."}, "notes": ["The DFT code projects the states on free atoms' orbitals, made orthogonal by Löwdin's method, and our own script averages over energy, so counts and shares are approximate.", "A shell's centre is the mean energy of the middle 80% of its filled states, over all its element's atoms, and its marks are the means around their 10% and 90% points. Its count includes its share of the bonds, so a formally empty shell has one too.", "Energies are from the Fermi level, and states are counted down to −12 eV, or −17 for K 3p, Pu 6d and Cl 3p. A shell may have gaps between its marks, so its centre is a mean and needn't be a level. Weight in a distant band can pull a mark far out, and the centre too.", "The U lowers the filled states of the shell that it acts on and raises the empty ones, so these figures depend on its size.", "In reality the 5f states of Pu are much changed by spin–orbit coupling and by correlation, which are left out, so their figures are only a rough guide.", "Densities of states are of both spins, and are converged to about 5%, except beside narrow peaks and in dips. Those at the Fermi level are averaged over about 0.1 eV, so beside a steep edge they take in its tail.", "The empty d shell of K isn't projected on, though those of Ca, Sr and Ba are. So the other atoms' figures take in part of that weight, and can read up to about a fifth higher than they would beside one of those three.", "The rest of the states lies in shells that aren't named, such as most elements' outer s, or in no orbital, as between the atoms. Most metals' empty p shells aren't projected on, so their neighbours' counts and shares take in part of that weight.", "The d shell of Pu is wide enough to take in part of the neighbours' states, so its weight in the filled states and at the Fermi level can be too high.", "The remaining notes are on the crystal's structure and ground state.", "r²SCAN+U can choose the wrong magnetic order, or give one to a crystal that really has none."], "caution": "The crystal's structure or ground state is in some doubt; see the notes after the results.", "values": {"filled_shells": {"K 3p": {"electrons_per_atom": 6.0, "centre_eV": -15.2, "lower_mark_eV": -15.2, "upper_mark_eV": -15.2}, "Pu 6d": {"electrons_per_atom": 1.4, "centre_eV": null, "lower_mark_eV": null, "upper_mark_eV": -4.5}, "Pu 5f": {"electrons_per_atom": 5.4, "centre_eV": -1.89, "lower_mark_eV": -3.3, "upper_mark_eV": -1.3}, "Cl 3p": {"electrons_per_atom": 5.4, "centre_eV": -4.78, "lower_mark_eV": -5.8, "upper_mark_eV": -4.1}}, "states_at_the_fermi_level_per_eV_per_atom": 0.59, "mean_states_per_eV_per_atom_in_ranges_from_the_fermi_level": {"−1.5 to 0 eV": 0.23, "−0.3 to 0 eV": 0.19, "0 to 0.3 eV": 0.56, "0 to 1.5 eV": 0.27}, "shares_at_the_fermi_level_percent": {"Pu 5f": 95, "Cl 3p": 2, "Pu 6d": 1, "the rest": 2}, "states_at_the_fermi_level_per_eV_per_atom_of_its_element": {"Pu 6d": 0.026, "Pu 5f": 2.38, "Cl 3p": 0.021}}, "structure": {"cell": {"a": 10.479}, "sites": [["K", "2a", 0, 0, 0], ["Pu", "8c", 0.25, 0.25, 0.25], ["Cl", "24g", 0, 0.1759, 0.291]], "relaxed_in": "r²SCAN+U (U = 1 eV on Pu)", "starting_structure": "a calculated one from the Alexandria database"}, "ground_state": {"method": "r²SCAN+U", "program": "dft", "energy_above_hull_meV_per_atom": 63, "magnetic_order": "ferromagnetic", "kind_of_order_is_decided_in_this_method": false}, "notes_on_the_results": {"notes": ["Part of Pu 6d lies far down, among the s bands, which pull its lower mark down to −16.8 eV, and can pull its centre too, which comes out at −6.67 eV, so neither is given as a value.", "Within 1.5 eV of the Fermi level the density of states, per eV and atom and averaged over about 0.1 eV, is highest (1.90) at the lower end of that range. Unaveraged, it is under 0.002, as in a gap or a very light band, from about −1.38 to −0.13 eV.", "The remaining notes are on the crystal's structure and ground state.", "The ground state's moments on plutonium are the spins alone, without the orbital moments that spin–orbit coupling brings. The real moments on plutonium, and their order, may be quite different, or they may vanish.", "The magnetic order is undecided, since the lowest states are too close to rank with confidence.", "An order of the f orbitals strains the crystal by up to 0.3% and shifts atoms by up to 0.01 Å, which is averaged out in the structure that is given.", "The electrons with a U may settle in several states, and this is the lowest that a search found in this cell.", "The ground state's Fermi level lies less than 0.1 eV above a gap of about 1.3 eV, with 1 electron between them for every 17 atoms.", "The crystal comes out as a metal with its U, which suits insulators: a U favours moments, and an order of charges or orbitals that would open a gap can be missed."]}, "run_times": {"this_property": ["r²SCAN+U single point with density of states (17 atoms, 5×5×5 k-mesh, 9×9×9 k-mesh for the density of states, spin-polarised): 4.7 min on 16 vCPUs (Intel Xeon)."]}}